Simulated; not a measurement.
{"formula": "HgTeO3", "space_group": "P-1", "property": "electronic permittivity and Born charges", "method": {"name": "HSE06 perturbation theory, with the ions held, on the structure from r²SCAN", "program": "dft", "known_error": "In our tests of HSE06 on 19 crystals without moments, the electronic permittivity was typically 2% from the measured one, and at worst 35% too low."}, "notes": ["The indices and the reflectance, at normal incidence, hold well below the gap and above the vibrations, and the polarisability is by Clausius and Mossotti's relation. A single permittivity is a mean over directions, and the single index and the reflectance follow from the mean electronic permittivity. The principal indices are listed lowest first, and the birefringence is their spread.", "Tensors have x along a and y in the plane of a and b, and a Born tensor is that of the atom at its site's listed position, with a row for each direction of the field. An element's sites are numbered in the structure's order.", "The structure's stability wasn't tested in HSE06.", "The values leave out spin–orbit coupling.", "The remaining notes are on the crystal's structure and ground state.", "The gap in r²SCAN is typically 20 to 30% too narrow, by our tests."], "caution": "The crystal's structure or ground state is in some doubt; see the notes after the results.", "values": {"electronic_permittivity": 4.4, "refractive_index": 2.1, "principal_refractive_indices": [2.077, 2.09, 2.126], "birefringence": 0.05, "reflectance_below_the_gap": 0.126, "electronic_polarisability_Å3_per_formula_unit": 10.1, "electronic_permittivity_tensor": [[4.5, 0.03, -0.05], [0.03, 4.37, -0.02], [-0.05, -0.02, 4.33]], "born_charges_e": [{"site": "Hg1", "mean": 2.69, "tensor": [[2.76, 0.15, 0.2], [0.24, 2.9, 0.06], [0.2, -0.46, 2.39]]}, {"site": "Hg2", "mean": 2.3, "tensor": [[2.38, 0.5, 0.29], [0.56, 2.34, 0.05], [0.24, -0.2, 2.18]]}, {"site": "Te1", "mean": 3.72, "tensor": [[4.27, -0.7, -0.81], [-0.81, 2.66, 0.14], [-0.85, 0.85, 4.24]]}, {"site": "Te2", "mean": 3.66, "tensor": [[3.52, -0.81, -0.39], [-1.03, 3.46, -0.78], [-0.14, -0.18, 3.99]]}, {"site": "O1", "mean": -2.0, "tensor": [[-1.77, 0.41, -0.32], [0.19, -2.01, 0.33], [-0.22, 0.86, -2.21]]}, {"site": "O2", "mean": -2.11, "tensor": [[-2.23, 0.28, 0.38], [0.16, -1.46, -0.06], [0.25, -1.1, -2.65]]}, {"site": "O3", "mean": -2.21, "tensor": [[-2.83, -0.1, 0.76], [0.56, -1.95, -0.35], [0.78, -0.09, -1.86]]}, {"site": "O4", "mean": -2.05, "tensor": [[-1.72, 0.14, -0.03], [0.12, -1.59, 0.54], [-0.31, -0.2, -2.84]]}, {"site": "O5", "mean": -1.97, "tensor": [[-2.38, -0.68, -0.05], [-0.3, -1.51, -0.14], [0.14, 0.08, -2.04]]}, {"site": "O6", "mean": -2.02, "tensor": [[-2.02, 0.81, -0.03], [0.31, -2.84, 0.21], [-0.08, 0.44, -1.2]]}]}, "structure": {"cell": {"a": 6.229, "b": 7.403, "c": 7.597, "alpha": 93.35, "beta": 114.26, "gamma": 92.45}, "sites": [["Hg", "2i", 0.0497, 0.2213, 0.3432], ["Hg", "2i", 0.4324, 0.5615, 0.7324], ["Te", "2i", 0.0046, 0.3474, 0.8238], ["Te", "2i", 0.471, 0.0226, 0.7413], ["O", "2i", 0.2009, 0.5097, 0.362], ["O", "2i", 0.2023, 0.5449, 0.9841], ["O", "2i", 0.2207, 0.3228, 0.6954], ["O", "2i", 0.2523, 0.9598, 0.4854], ["O", "2i", 0.2655, 0.9448, 0.8521], ["O", "2i", 0.3652, 0.1966, 0.2215]], "relaxed_in": "r²SCAN", "starting_structure": "a calculated one from the Materials Project"}, "ground_state": {"method": "r²SCAN", "program": "dft", "energy_above_hull_meV_per_atom": 12, "magnetic_order": "none"}, "notes_on_the_results": {"notes": ["The remaining notes are on the crystal's structure and ground state.", "Only estimates put some other structures of this formula higher, so one may still be lower. They rest partly on a stored DFT result in the DFT code's r²SCAN+rVV10, shifted by a fit to the scale of the DFT code's r²SCAN, and partly on a structure that a learned potential relaxed, and DFT didn't."]}, "run_times": {"this_property": ["HSE06 single point (20 atoms, 18 k-points): 33 s on 16 vCPUs (Intel Xeon).", "HSE06 DFPT permittivity and Born charges with their ground state (20 atoms, 18 k-points, further k-points of its own for the field's response): 3.6 min on 16 vCPUs (Intel Xeon).", "Together these used 67 vCPU-minutes."]}}